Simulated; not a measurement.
{"formula": "Li2Sr8B20O36(B2O5)(OH)2", "space_group": "P-1", "property": "band gap", "method": {"name": "HSE06, without phonons or spin–orbit coupling, but for the values that name the coupling", "program": "dft"}, "notes": ["HSE06's band edges were sought on its k-mesh, at points where the ground state's bands lie at or near their edges, and where its own levels pointed to a narrower gap. So a place that symmetry doesn't fix is usually taken from those bands, and is only rough.", "Coordinates of k are in the reciprocal axes of the conventional cell."], "values": {"band_gap_eV": 6.1, "gap_type": "indirect, but nearly direct", "valence_top_at": "near k = (0.25, −0.07, 0.1)", "conduction_bottom_at": "Γ", "least_direct_gap_eV": 6.11, "least_direct_gap_at": "Γ", "band_gap_with_spin_orbit_eV": 6.1}, "structure": {"cell": {"a": 6.483, "b": 8.463, "c": 14.874, "alpha": 101.26, "beta": 93.97, "gamma": 90.54}, "sites": [["Li", "2i", 0.3527, 0.6848, 0.974], ["Sr", "2i", 0.0405, 0.5989, 0.7681], ["Sr", "2i", 0.1195, 0.0727, 0.7202], ["Sr", "2i", 0.3556, 0.0251, 0.1186], ["Sr", "2i", 0.4874, 0.619, 0.3954], ["H", "2i", 0.431, 0.0114, 0.5604], ["B", "2i", 0.0394, 0.6806, 0.0775], ["B", "2i", 0.0601, 0.3193, 0.5614], ["B", "2i", 0.1207, 0.9327, 0.9253], ["B", "2i", 0.1585, 0.2355, 0.3965], ["B", "2i", 0.2081, 0.7073, 0.5639], ["B", "2i", 0.2358, 0.3441, 0.0412], ["B", "2i", 0.3237, 0.3528, 0.8792], ["B", "2i", 0.3605, 0.7328, 0.1966], ["B", "2i", 0.3686, 0.9916, 0.3268], ["B", "2i", 0.464, 0.4469, 0.19], ["B", "2i", 0.4724, 0.2752, 0.3198], ["O", "1a", 0, 0, 0], ["O", "2i", 0.0247, 0.3431, 0.0164], ["O", "2i", 0.0274, 0.9106, 0.8393], ["O", "2i", 0.0714, 0.7517, 0.6288], ["O", "2i", 0.0964, 0.3232, 0.8575], ["O", "2i", 0.1198, 0.3447, 0.6504], ["O", "2i", 0.1506, 0.6939, 0.4709], ["O", "2i", 0.1997, 0.3102, 0.495], ["O", "2i", 0.206, 0.0671, 0.3808], ["O", "2i", 0.2439, 0.7076, 0.0989], ["O", "2i", 0.2625, 0.3259, 0.3385], ["O", "2i", 0.2692, 0.866, 0.2539], ["O", "2i", 0.2976, 0.335, 0.1296], ["O", "2i", 0.3188, 0.896, 0.9474], ["O", "2i", 0.3489, 0.5863, 0.2318], ["O", "2i", 0.372, 0.5136, 0.865], ["O", "2i", 0.3727, 0.343, 0.9771], ["O", "2i", 0.4081, 0.6751, 0.5837], ["O", "2i", 0.4281, 0.2266, 0.8212], ["O", "2i", 0.4378, 0.6319, 0.7403], ["O", "2i", 0.4768, 0.0879, 0.6151], ["O", "2i", 0.489, 0.1049, 0.2866]], "relaxed_in": "r²SCAN", "starting_structure": "a calculated one from the Materials Project"}, "ground_state": {"method": "r²SCAN", "program": "dft", "energy_above_hull_meV_per_atom": 0, "band_gap_eV": 4.92, "magnetic_order": "none"}, "notes_on_the_results": {"notes": ["At their nearest, the two edges' k-points lie 0.25 Å⁻¹ apart.", "Spin–orbit coupling doesn't change the gap in r²SCAN on this structure, and so is taken not to change HSE06's."], "on_the_method": {"known_error": "In our tests on 19 crystals other than halides to which it gave over 6 eV, HSE06 missed the measured gap, mostly an edge of absorption, by 0.65 eV on average, and was usually too narrow."}}, "run_times": {"this_property": ["HSE06 single point with band energies (77 atoms, 9 k-points, bands at 8 k-points): 47 s on 32 vCPUs (AMD EPYC).", "r²SCAN+SOC single point with band energies (77 atoms, 12 k-points, with a search for the band edges over many further k-points): 53 s on 16 vCPUs (AMD EPYC).", "Together these used 39 vCPU-minutes.", "Of these, the runs added for a study of the band edges with spin–orbit coupling (methods run: r²SCAN+SOC) used 14 vCPU-minutes.", "A calculation may also rest on runs that weren't added for it."]}}